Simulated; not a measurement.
{"material": "amorphous SiO₂/largely crystalline HfO₂ with an oxide layer of 50% La and 50% Ta", "family": "dipole layers between amorphous silica and largely crystalline hafnia", "design": {"dopant": "La", "codopant": "Ta", "share": 50}, "added_cations_1e14_per_cm2": {"La": 3.63, "Ta": 3.63}, "method": "Learned potentials made this structure. NEP89 quenched the two films, and PET-MAD relaxed them, and then, with every mass set to 25 u, melted the middle of the stack at 5000 K, held it at 3200 K for 4.5 ps, cooled it to 1400 K in 9 ps and then to 100 K, and relaxed it. r²SCAN at 500 eV (PAW, Γ point, dipole correction) then relaxed it for up to 12 steps, towards 0.12 eV/Å. Atoms tagged 0 stayed where the potentials put them, and those tagged 2 moved as one body. The undoped stacks' and crystalline oxides' values were calculated beforehand in the DFT code, with the same PAW files. A threshold shift is the vacuum step of a blank, which is the same stack with a layer of HfO₂, less this stack's.", "check_against_measurements": "This method missed its check: for six elements, differences between mean shifts were 0.32 V off, where 0.25 was allowed and predicting no change gives 0.44. That supports a large change's direction, and not its size. The other quantities are unchecked.", "limits": "There is no silicon channel, gate metal or fixed charge, and the layer was put at the interface by hand. The potentials have no explicit long-range electrostatics. PET-MAD's energies favour large dipoles more than r²SCAN's do, so it probably exaggerates differences between layers. The slab's free faces can set its gap. The melt's height is fixed by an assumed volume for each oxide, which the added thickness mostly repeats.", "note": "This is one small glass. Its step scatters from glass to glass by 0.6 to 1.2 V, depending on the layer, so only the mean of many is a prediction. A state's shares are as the DFT code divides it among the atoms, and another division would give other shares.", "zero_of_the_shifts": "The blank only adds HfO₂ to HfO₂, which should shift nothing, yet its vacuum step lies 0.26 ± 0.05 V from that of the stack with no layer, for an unknown cause. So the zero of these shifts is unsure by about that much, and those from the blank were mostly more negative than the measured ones.", "threshold_shift_of_all_cells_V": {"mean": -0.384, "standard_error": 0.066, "cells": 128, "mean_from_the_stack_with_no_layer": -0.119}, "r2SCAN": {"vacuum_step_hafnia_less_silica_eV": -1.436, "slab_gap_eV": 3.805, "highest_filled_state_shares": {"Si": 0.02, "O": 0.94, "Hf": 0.01, "Ta": 0.01, "La": 0.02}, "lowest_empty_state_shares": {"Si": 0.0, "O": 0.35, "Hf": 0.2, "Ta": 0.44, "La": 0.02}, "threshold_shift_V": 0.195, "largest_force_left_eV_per_angstrom": 0.099, "dopants": {"La": {"effective_coordination_number": 5.62, "oxygen_bond_angstrom": 2.456, "share_of_its_oxygens_on_Si": 0.45, "share_of_its_oxygens_on_Hf": 0.5}, "Ta": {"effective_coordination_number": 5.32, "oxygen_bond_angstrom": 1.955, "share_of_its_oxygens_on_Si": 0.18, "share_of_its_oxygens_on_Hf": 0.68}}, "Si_O_Si_bridges": 43, "oxygens_on_one_Si": 11, "O_O_bonds": 0}, "structure_from_the_learned_potentials": {"cell_angstrom": [10.5, 10.5, 30.0], "elements": "Si Si O O O O Si Si O Si Si Si O O Si O O O O O Si Si Si O Si Si O O Si Si O Si O O O O O Si Si O O O O O O O O O O O Si O Si O O O Si O O O Si O O O O O O O O Si Si O O O O O Hf Hf Hf O O O Hf O O O O O Hf O Hf O Hf O O O O Hf O O Hf O Hf Hf Hf O O Hf Hf O Hf O O O O O Hf O O O O O Hf Hf Hf O Hf O Hf O O O O O O Hf O O O O O Hf O Hf O Ta O La La O O La Ta O O Ta O O Ta O O O O La O O O O", "tags": "111011101000100000101010100111110001000011100110010010100101111001100101112111111212122221212121122212221112112222121112212121122211112222221121111111111111111111111111", "positions_angstrom": [[10.193, 7.762, 13.693], [7.876, 1.234, 9.33], [2.374, 5.776, 9.796], [2.651, 1.291, 7.432], [0.766, 8.749, 12.981], [6.927, 4.329, 11.729], [2.077, 9.716, 12.955], [8.625, 1.405, 6.323], [8.953, 7.566, 12.668], [2.862, 2.906, 7.363], [1.826, 6.92, 8.716], [10.411, 3.842, 6.273], [2.37, 4.409, 16.591], [6.499, 3.457, 7.596], [7.624, 4.631, 7.64], [4.256, 3.054, 6.441], [7.015, 5.874, 6.816], [8.949, 10.359, 5.9], [2.418, 10.072, 11.392], [7.37, 8.236, 5.774], [8.845, 0.926, 12.05], [3.783, 0.12, 7.47], [3.537, 4.625, 10.002], [3.461, 9.398, 6.439], [7.727, 8.442, 12.075], [7.291, 8.768, 8.981], [8.755, 1.414, 7.966], [2.577, 5.002, 13.906], [2.848, 3.653, 13.016], [6.693, 4.117, 10.121], [10.225, 1.171, 12.757], [5.203, 2.478, 14.843], [2.096, 7.242, 5.569], [6.136, 8.044, 8.091], [7.091, 1.838, 5.837], [1.887, 0.484, 14.011], [9.135, 4.276, 7.186], [0.604, 6.722, 6.057], [6.324, 7.329, 6.627], [3.176, 3.6, 8.821], [3.29, 8.929, 13.713], [6.37, 8.157, 12.847], [6.944, 2.491, 9.86], [7.843, 4.937, 9.204], [9.776, 2.42, 5.691], [7.581, 8.178, 10.464], [1.682, 8.328, 9.516], [1.421, 3.504, 6.856], [3.222, 7.095, 7.892], [3.449, 4.209, 11.58], [3.409, 7.758, 6.414], [8.639, 8.682, 8.022], [7.511, 3.542, 13.018], [4.869, 7.239, 5.905], [3.978, 8.055, 10.917], [10.0, 7.893, 5.792], [8.78, 8.806, 6.373], [10.14, 1.102, 15.21], [7.026, 10.352, 9.228], [5.198, 4.775, 9.857], [0.756, 1.77, 13.914], [6.453, 3.423, 14.313], [1.625, 2.674, 12.715], [5.224, 0.85, 7.245], [3.758, 9.966, 8.931], [4.007, 2.774, 13.808], [5.573, 0.938, 15.075], [0.204, 5.249, 5.436], [0.657, 6.54, 7.674], [3.016, 9.112, 10.172], [5.748, 2.313, 6.724], [9.003, 1.035, 10.469], [4.955, 3.153, 16.341], [7.408, 5.78, 17.259], [7.909, 2.492, 24.558], [1.723, 9.356, 17.128], [7.928, 4.505, 15.73], [7.614, 5.892, 19.295], [4.872, 7.756, 20.411], [1.025, 9.421, 20.906], [9.016, 6.084, 20.745], [2.659, 5.996, 24.552], [10.077, 7.792, 20.453], [10.35, 2.494, 24.501], [0.658, 2.518, 20.963], [7.911, 5.99, 24.553], [2.652, 9.495, 24.556], [10.304, 7.747, 22.545], [9.055, 7.744, 24.131], [9.857, 4.588, 16.194], [6.468, 9.491, 23.031], [3.677, 5.984, 20.766], [9.056, 0.741, 24.133], [3.65, 9.585, 20.701], [7.582, 4.238, 22.742], [9.14, 1.635, 19.23], [8.971, 9.541, 20.311], [3.802, 0.743, 24.131], [5.055, 0.742, 22.546], [7.584, 0.739, 22.745], [4.872, 4.246, 20.359], [5.055, 7.741, 22.544], [3.803, 7.744, 24.128], [3.805, 4.244, 24.133], [10.358, 0.684, 20.453], [0.289, 6.299, 13.995], [6.311, 4.262, 19.001], [1.219, 5.996, 23.025], [0.022, 8.297, 17.064], [6.609, 6.195, 15.012], [6.469, 5.99, 23.03], [7.583, 7.743, 22.743], [5.055, 4.242, 22.548], [10.306, 0.743, 22.546], [6.269, 7.62, 18.741], [10.352, 5.996, 24.498], [2.311, 6.064, 19.241], [6.565, 0.646, 18.732], [6.205, 2.4, 20.818], [2.333, 7.747, 22.737], [2.334, 0.746, 22.74], [3.459, 7.772, 18.92], [6.468, 2.489, 23.031], [7.426, 2.555, 18.811], [1.216, 9.496, 23.026], [1.016, 6.069, 20.887], [7.658, 9.342, 18.725], [10.347, 9.496, 24.501], [1.219, 2.495, 23.028], [2.658, 2.495, 24.557], [1.159, 4.377, 18.937], [6.217, 9.429, 20.706], [8.784, 4.135, 19.19], [4.059, 2.5, 19.397], [5.094, 9.491, 24.499], [9.056, 4.24, 24.129], [5.1, 2.491, 24.505], [5.101, 5.995, 24.504], [7.904, 9.492, 24.564], [2.334, 4.245, 22.742], [6.219, 6.038, 20.852], [10.353, 4.337, 20.42], [10.305, 4.241, 22.543], [5.02, 0.633, 20.164], [3.925, 10.402, 18.424], [6.183, 7.228, 16.505], [1.013, 6.632, 16.505], [8.151, 0.038, 15.257], [4.442, 7.103, 12.899], [4.473, 7.714, 16.09], [2.533, 1.771, 16.965], [0.147, 2.245, 17.148], [2.374, 9.51, 19.152], [7.849, 2.747, 16.826], [0.918, 3.086, 14.951], [3.502, 3.24, 17.524], [1.228, 0.573, 19.017], [3.858, 4.89, 18.607], [1.046, 5.11, 15.308], [8.946, 7.568, 18.606], [8.182, 9.998, 12.496], [0.982, 7.834, 18.968], [8.657, 4.294, 13.813], [3.606, 10.056, 15.904], [9.161, 9.939, 17.433], [9.723, 8.456, 15.124], [6.992, 8.909, 16.567], [7.768, 1.985, 12.666]]}, "structure_after_r2SCAN": {"cell_angstrom": [10.5, 10.5, 30.0], "elements": "Si Si O O O O Si Si O Si Si Si O O Si O O O O O Si Si Si O Si Si O O Si Si O Si O O O O O Si Si O O O O O O O O O O O Si O Si O O O Si O O O Si O O O O O O O O Si Si O O O O O Hf Hf Hf O O O Hf O O O O O Hf O Hf O Hf O O O O Hf O O Hf O Hf Hf Hf O O Hf Hf O Hf O O O O O Hf O O O O O Hf Hf Hf O Hf O Hf O O O O O O Hf O O O O O Hf O Hf O Ta O La La O O La Ta O O Ta O O Ta O O O O La O O O O", "tags": "111011101000100000101010100111110001000011100110010010100101111001100101112111111212122221212121122212221112112222121112212121122211112222221121111111111111111111111111", "positions_angstrom": [[10.235, 7.821, 13.519], [7.859, 1.236, 9.304], [2.372, 5.774, 9.775], [2.651, 1.291, 7.432], [0.72, 8.878, 12.792], [6.901, 4.317, 11.652], [2.072, 9.777, 12.826], [8.625, 1.405, 6.323], [8.952, 7.546, 12.578], [2.862, 2.906, 7.363], [1.826, 6.92, 8.716], [10.411, 3.842, 6.273], [2.553, 4.54, 16.328], [6.499, 3.457, 7.596], [7.624, 4.631, 7.64], [4.256, 3.054, 6.441], [7.015, 5.874, 6.816], [8.949, 10.359, 5.9], [2.465, 10.136, 11.294], [7.37, 8.236, 5.774], [8.965, 0.96, 11.946], [3.783, 0.12, 7.47], [3.583, 4.674, 9.932], [3.461, 9.398, 6.439], [7.762, 8.502, 12.043], [7.291, 8.768, 8.981], [8.755, 1.414, 7.966], [2.684, 5.096, 13.733], [2.973, 3.72, 12.897], [6.672, 4.113, 10.054], [10.378, 1.29, 12.527], [5.32, 2.531, 14.712], [2.096, 7.242, 5.569], [6.136, 8.044, 8.091], [7.091, 1.838, 5.837], [1.96, 0.557, 13.869], [9.135, 4.276, 7.186], [0.604, 6.722, 6.057], [6.324, 7.329, 6.627], [3.176, 3.6, 8.821], [3.227, 8.937, 13.606], [6.406, 8.374, 12.851], [6.915, 2.479, 9.827], [7.843, 4.937, 9.204], [9.776, 2.42, 5.691], [7.574, 8.178, 10.454], [1.676, 8.333, 9.5], [1.421, 3.504, 6.856], [3.222, 7.095, 7.892], [3.615, 4.262, 11.498], [3.409, 7.758, 6.414], [8.639, 8.682, 8.022], [7.596, 3.553, 12.881], [4.869, 7.239, 5.905], [3.962, 8.028, 10.887], [10.0, 7.893, 5.792], [8.78, 8.806, 6.373], [10.214, 1.2, 14.97], [7.026, 10.352, 9.228], [5.229, 4.825, 9.714], [0.853, 1.863, 13.74], [6.565, 3.468, 14.191], [1.767, 2.742, 12.569], [5.224, 0.85, 7.245], [3.758, 9.966, 8.931], [4.109, 2.851, 13.717], [5.683, 0.981, 14.871], [0.204, 5.249, 5.436], [0.657, 6.54, 7.674], [3.025, 9.101, 10.138], [5.748, 2.313, 6.724], [9.044, 1.056, 10.371], [5.085, 3.145, 16.229], [7.471, 5.838, 16.992], [7.999, 2.559, 24.239], [1.809, 9.428, 16.869], [8.064, 4.578, 15.506], [7.714, 5.946, 19.017], [4.941, 7.817, 20.09], [1.138, 9.494, 20.604], [9.118, 6.139, 20.455], [2.749, 6.063, 24.233], [10.166, 7.847, 20.158], [10.441, 2.561, 24.182], [0.77, 2.58, 20.651], [8.001, 6.057, 24.234], [2.742, 9.562, 24.237], [10.394, 7.814, 22.225], [9.145, 7.81, 23.812], [9.957, 4.711, 16.008], [6.558, 9.558, 22.712], [3.75, 6.085, 20.439], [9.146, 0.808, 23.814], [3.748, 9.637, 20.413], [7.672, 4.305, 22.422], [9.198, 1.713, 19.001], [9.074, 9.596, 20.026], [3.893, 0.81, 23.812], [5.145, 0.808, 22.227], [7.674, 0.806, 22.426], [4.957, 4.344, 20.064], [5.145, 7.808, 22.225], [3.893, 7.811, 23.809], [3.895, 4.31, 23.814], [10.445, 0.748, 20.15], [0.428, 6.401, 13.807], [6.418, 4.324, 18.733], [1.309, 6.063, 22.706], [0.088, 8.393, 16.832], [6.738, 6.255, 14.736], [6.559, 6.057, 22.711], [7.673, 7.81, 22.424], [5.145, 4.309, 22.229], [10.396, 0.81, 22.226], [6.345, 7.674, 18.444], [10.442, 6.062, 24.179], [2.398, 6.138, 18.854], [6.644, 0.715, 18.423], [6.299, 2.453, 20.509], [2.423, 7.814, 22.418], [2.424, 0.813, 22.42], [3.543, 7.86, 18.587], [6.558, 2.556, 22.712], [7.502, 2.617, 18.526], [1.306, 9.563, 22.707], [1.121, 6.124, 20.539], [7.724, 9.406, 18.472], [10.437, 9.563, 24.181], [1.31, 2.562, 22.709], [2.748, 2.562, 24.238], [1.308, 4.375, 18.631], [6.319, 9.496, 20.381], [8.895, 4.199, 18.884], [4.105, 2.588, 19.174], [5.184, 9.558, 24.18], [9.146, 4.307, 23.809], [5.19, 2.558, 24.186], [5.191, 6.062, 24.185], [7.994, 9.559, 24.245], [2.424, 4.312, 22.422], [6.308, 6.11, 20.555], [10.476, 4.392, 20.099], [10.396, 4.308, 22.224], [5.105, 0.704, 19.863], [4.001, 10.513, 18.157], [6.275, 7.283, 16.224], [1.125, 6.69, 16.383], [8.175, 0.158, 15.059], [4.511, 7.149, 12.906], [4.57, 7.718, 15.724], [2.586, 1.864, 16.676], [0.19, 2.31, 16.921], [2.446, 9.585, 18.88], [7.994, 2.783, 16.556], [0.984, 3.202, 14.763], [3.556, 3.292, 17.312], [1.3, 0.65, 18.716], [3.994, 4.984, 18.322], [1.162, 5.205, 15.124], [9.026, 7.634, 18.32], [8.356, 10.023, 12.428], [1.073, 7.936, 18.706], [8.776, 4.323, 13.598], [3.683, 10.133, 15.664], [9.241, 10.041, 17.2], [9.776, 8.495, 14.951], [7.059, 8.976, 16.309], [7.866, 1.982, 12.593]]}, "run_times": ["melt and quench of 2 cells with the learned potential PET-MAD, 64 runs (168 atoms): 2,310 to 6,753 s each on 4 vCPUs (AMD EPYC, Intel Xeon).", "r²SCAN relaxation, 128 runs (168 atoms): 128 to 709 s each on 16 vCPUs (AMD EPYC, Intel Xeon).", "HSE06 single point, 4 runs (168 atoms): 451 to 754 s each on 16 vCPUs (AMD EPYC)."]}